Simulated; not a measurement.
{"formula": "Cs3Au2Br", "space_group": "P4/mmm", "property": "effective masses", "method": {"name": "r²SCAN without spin–orbit coupling or phonons, as the bare bands' conductivity masses, averaged over each edge's carriers at 300 K", "program": "The DFT code and BoltzTraP2 26.3.1", "known_error": "In our tests against HSE06 with spin–orbit coupling, r²SCAN's mean masses were 8% off for the electrons of 12 semiconductors and 13% off for the holes of nine, which were mostly too light."}, "notes": ["A carrier's mass is the harmonic mean over directions.", "The distance to the next band is the least at one k-point, among the states within 0.1 eV of the edge.", "Spin–orbit coupling on its heavy atoms can change the masses markedly.", "The remaining notes are on the crystal's structure and ground state.", "In an intermetallic compound, boride, carbide or silicide of a transition metal, the gap in r²SCAN can be too wide as well as too narrow."], "values": {"electron_mass_mₑ": 0.47, "electron_masses_by_direction_mₑ": {"in the ab plane": 0.33, "along c": 2.6}, "electron_density_of_states_mass_mₑ": 1.1, "effective_density_of_conduction_states_at_300_K_per_cm3": 3e+19, "conduction_bottom_at": "R", "distance_to_the_next_conduction_band_eV": 0.95, "hole_mass_mₑ": 0.49, "hole_masses_by_direction_mₑ": {"in the ab plane": 0.43, "along c": 0.71}, "hole_density_of_states_mass_mₑ": 0.46, "effective_density_of_valence_states_at_300_K_per_cm3": 7.9e+18, "valence_top_at": "M", "distance_to_the_next_valence_band_eV": 0.56}, "structure": {"cell": {"a": 4.289, "c": 12.927}, "sites": [["Cs", "1a", 0, 0, 0], ["Cs", "2g", 0, 0, 0.3334], ["Au", "2h", 0.5, 0.5, 0.1635], ["Br", "1d", 0.5, 0.5, 0.5]], "relaxed_in": "r²SCAN", "starting_structure": "a calculated one from the Alexandria database"}, "ground_state": {"method": "r²SCAN", "program": "dft", "energy_above_hull_meV_per_atom": 8, "magnetic_order": "none"}, "run_times": {"this_property": ["r²SCAN single point with band energies, 2 runs (6 atoms, 36 k-points): 10 s (bands at 40 k-points) and 28 s (bands at 130 k-points) on 4 vCPUs.", "r²SCAN single point with band energies, 4 runs (6 atoms, 36 k-points): from 5 s (bands at 252 k-points) to 10 s (bands at 320 k-points) on 16 vCPUs, summing to 27 s.", "BoltzTraP2, band interpolation and Boltzmann transport (6 atoms, 3 bands, 630 irreducible k-points): 13 s on 4 vCPUs (Intel Xeon).", "Together these used 11 vCPU-minutes."]}}